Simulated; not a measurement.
{"series": "Defects on B's site in BAs, at a charge of +2, as scatterers of heat", "what_changes": "the guest", "about": "These values are gathered from the members' own records, and the series may have further members that aren't given here. A pair of members is compared in the methods that have both. The methods disagree on it if two put it in opposite orders, each by more than any stated margin, and it's otherwise too close to tell if one is within that margin. Signs are counted likewise. A percentage is null where the mean size is within the margin. Agreement between methods doesn't show that they're right.", "quantities": [{"quantity": "the thermal resistivity that 1e20 defects per cm³ add at 300 K, in m K/kW", "methods_and_checks": ["Each value is from VASP's force constants in that method, our T-matrix for one defect, and phono3py's Boltzmann equation, with our own sum over the three lowest branches. HSE06 and PBEsol take part of their force constants from r²SCAN, so the three aren't independent. Scattering by free carriers is left out, and for dopants that give them the measured added resistivity is typically four times r²SCAN's. For other impurities r²SCAN's is typically off by a factor of 1.6, either way. Both missed our pass mark of 1.5. Defects nearly always lower the conductivity, so the tally of signs says little here."], "members": [{"member": "P", "r²SCAN": 2.88, "HSE06": 2.73, "PBEsol": 3.0}, {"member": "Y", "note": "It's rough in r²SCAN, for a reason that its own record gives. In r²SCAN the guest has moved 1.0 Å off the site of the B that it replaces, so it isn't a plain substitution.", "r²SCAN": 12.7}, {"member": "Sb", "r²SCAN": 6.69, "HSE06": 6.38, "PBEsol": 6.45}], "agreement": {"all methods": {"on_each_member's_sign": {"agree": 2, "disagree": 0}, "on_each_pair's_order": {"agree": 1, "disagree": 0}}, "HSE06 against r²SCAN": {"on_each_member's_sign": {"agree": 2, "disagree": 0}, "on_each_pair's_order": {"agree": 1, "disagree": 0}, "mean_difference": -0.23, "mean_absolute_difference_as_percent_of_the_mean_size": 4.8, "mean_absolute_difference_in_changes_between_members_as_percent_of_their_mean_size": 4.2}, "PBEsol against r²SCAN": {"on_each_member's_sign": {"agree": 2, "disagree": 0}, "on_each_pair's_order": {"agree": 1, "disagree": 0}, "mean_difference": -0.06, "mean_absolute_difference_as_percent_of_the_mean_size": 3.8, "mean_absolute_difference_in_changes_between_members_as_percent_of_their_mean_size": 9.4}}}, {"quantity": "the fall in the conductivity, as a mean over directions, at 300 K with 1e20 defects per cm³, in per cent", "methods_and_checks": ["Each value is from VASP's force constants in that method, our T-matrix for one defect, and phono3py's Boltzmann equation, with our own sum over the three lowest branches. HSE06 and PBEsol take part of their force constants from r²SCAN, so the three aren't independent. Scattering by free carriers is left out, and for dopants that give them the measured added resistivity is typically four times r²SCAN's. For other impurities r²SCAN's is typically off by a factor of 1.6, either way. Both missed our pass mark of 1.5. Defects nearly always lower the conductivity, so the tally of signs says little here."], "members": [{"member": "P", "r²SCAN": 80.6, "HSE06": 81.5, "PBEsol": 78.9}, {"member": "Y", "note": "It's rough in r²SCAN, for a reason that its own record gives. In r²SCAN the guest has moved 1.0 Å off the site of the B that it replaces, so it isn't a plain substitution.", "r²SCAN": 94.8}, {"member": "Sb", "r²SCAN": 90.6, "HSE06": 91.2, "PBEsol": 89.0}], "agreement": {"margin": 1.0, "all methods": {"on_each_member's_sign": {"agree": 2, "disagree": 0}, "on_each_pair's_order": {"agree": 1, "disagree": 0}}, "HSE06 against r²SCAN": {"on_each_member's_sign": {"agree": 2, "disagree": 0}, "on_each_pair's_order": {"agree": 1, "disagree": 0}, "mean_difference": 0.75, "mean_absolute_difference_as_percent_of_the_mean_size": 0.9, "mean_absolute_difference_in_changes_between_members_as_percent_of_their_mean_size": 3.0}, "PBEsol against r²SCAN": {"on_each_member's_sign": {"agree": 2, "disagree": 0}, "on_each_pair's_order": {"agree": 1, "disagree": 0}, "mean_difference": -1.65, "mean_absolute_difference_as_percent_of_the_mean_size": 1.9, "mean_absolute_difference_in_changes_between_members_as_percent_of_their_mean_size": 1.0}}}, {"quantity": "the guest's mean stiffness against being moved alone, as a change in per cent from that of the atom that it replaces", "methods_and_checks": ["Each value is from VASP's force constants in that method, our T-matrix for one defect, and phono3py's Boltzmann equation, with our own sum over the three lowest branches. HSE06 and PBEsol take part of their force constants from r²SCAN, so the three aren't independent. Scattering by free carriers is left out, and for dopants that give them the measured added resistivity is typically four times r²SCAN's. For other impurities r²SCAN's is typically off by a factor of 1.6, either way. Both missed our pass mark of 1.5."], "members": [{"member": "P", "r²SCAN": 5.0, "HSE06": 5.0, "PBEsol": 1.0}, {"member": "Y", "note": "It's rough in r²SCAN, for a reason that its own record gives. In r²SCAN the guest has moved 1.0 Å off the site of the B that it replaces, so it isn't a plain substitution.", "r²SCAN": -2.0}, {"member": "Sb", "r²SCAN": 19.0, "HSE06": 17.0, "PBEsol": 13.0}], "agreement": {"margin": 2.0, "all methods": {"on_each_member's_sign": {"agree": 1, "disagree": 0, "too_close_to_tell": 1}, "on_each_pair's_order": {"agree": 1, "disagree": 0}}, "HSE06 against r²SCAN": {"on_each_member's_sign": {"agree": 2, "disagree": 0}, "on_each_pair's_order": {"agree": 1, "disagree": 0}, "mean_difference": -1.0, "mean_absolute_difference_as_percent_of_the_mean_size": 8.3, "mean_absolute_difference_in_changes_between_members_as_percent_of_their_mean_size": 14.3}, "PBEsol against r²SCAN": {"on_each_member's_sign": {"agree": 1, "disagree": 0, "too_close_to_tell": 1}, "on_each_pair's_order": {"agree": 1, "disagree": 0}, "mean_difference": -5.0, "mean_absolute_difference_as_percent_of_the_mean_size": 41.7, "mean_absolute_difference_in_changes_between_members_as_percent_of_their_mean_size": 14.3}}}]}